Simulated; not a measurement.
{"property": "energy of a planar fault", "host": "CdTe", "host_structure": "zinc-blende", "fault": "antiphase boundary on (1 1 0)", "condition": "−3% of normal strain", "series": ["The antiphase boundary on (1 1 0) in zinc-blende CdTe, by normal strain"], "definition": "The energy is the excess over the perfect crystal, for each unit of the fault's area. The two elements change places across the boundary, so that as built like atoms bond, as many of each. As it relaxed, its two sides moved 0.9 Å sideways from the ideal structure's. The strain lies along the normal, with the plane's lattice held, and the crystal free to shear. Every functional's energy is at r²SCAN's constant normal stress, and counts the work done against that, which is most of the strain's effect, so their agreement on it says little.", "method": "r²SCAN, with plane waves and PAW, in a periodic cell of 52 atoms with no vacuum, and two boundaries in its 59 Å. Its structure was searched for in the unstrained neutral crystal. The learned potential PET-MAD relaxed 4 shaken starts, and 4 in cells doubled in the plane. r²SCAN relaxed the ideal structure, the potential's lowest and a shake of the best, with the atoms and the cell's third vector free. No atom was added or removed. The best was then shaken and relaxed again with the normal strain, so a quite different form that this favours would be missed. The plane waves faded out smoothly about a cutoff of 390 eV, with Gaussian smearing of 0.01 eV, and energies are taken to zero width. It was relaxed on 6×4×1 k-points, and its energy is on 10×7×1. The DFT code's search for lower electronic states ran on each final structure, and included magnetic ones. HSE06, PBEsol and LDA repeated it as single points on r²SCAN's structures, at 300, 300 and 300 eV. The structures were scaled by 0.990 for PBEsol and 0.977 for LDA, which brings the pure host to that functional's own volume. HSE06 took the coarser mesh, and its energies add r²SCAN's change from that to the finer one. TASK gave band edges alone. There is no spin–orbit coupling, and no vibration or temperature. Neighbours are listed out to 3.46 Å, or to 1.22 times the nearest one's distance if that is more.", "known_errors": "Boundaries of this sort haven't been checked against measurements. Cells half as long again moved 14 faults' energies by 1.2 mJ/m² (0.5%) on average, and at most by 9 (2.5%). A search with about three times the starts changed none of 19 boundaries drawn at random. The effect of strain or of carriers hasn't been checked against measurements.", "fault_energy_mJ_per_m2": {"r2SCAN": 1001, "HSE06": 1028, "PBEsol": 909, "LDA": 939}, "agreement": "The methods agree on the sign. They span 119, or 12% of their mean size.", "band_edges": {"about": "These are one-electron levels of the repeated cell, with no exciton. Each shift is from the perfect crystal's edge, aligned by the atoms' potentials midway between faults, and a narrowing over the gap means that the bands overlap. r²SCAN looked for the edges at the crystal's valleys and along lines of the plane's zone, and the other functionals took its best k-points, which are in the cell's first two reciprocal vectors. A share is a level's within 4 Å of a fault's middle, where 31% of the atoms lie. A level that the fault binds weakly or repels depends on the faults' spacing. A shift away from the gap comes from the repetition, and a lone fault has none. Against 12 measured falls of an exciton's energy at stacking faults, HSE06's narrowing had a median error of 23% (0.03 eV). It was within 15% for six of seven faults in 4H-SiC and 78% too large for the (4,1) fault, and 31 to 52% too small in GaN, ZnO and GaAs. Other boundaries' levels weren't checked. Cells half as long again moved five narrowings by 0.02 eV (14%) on average, and more than doubled 3C-SiC's, which is polar.", "HSE06": {"perfect_gap_eV": 1.499, "narrowing_eV": 0.586, "last_filled_level": {"shift_eV": 0.464, "share_near_a_fault": 0.7, "k_in_the_plane": [0.125, 0.0]}, "first_empty_level": {"shift_eV": -0.123, "share_near_a_fault": 0.41, "k_in_the_plane": [0.0, 0.0]}}, "r2SCAN": {"perfect_gap_eV": 1.157, "narrowing_eV": 0.562, "last_filled_level": {"shift_eV": 0.423, "share_near_a_fault": 0.69, "k_in_the_plane": [0.125, 0.0]}, "first_empty_level": {"shift_eV": -0.139, "share_near_a_fault": 0.44, "k_in_the_plane": [0.0, 0.0]}}, "TASK": {"perfect_gap_eV": 1.965, "narrowing_eV": 0.852, "last_filled_level": {"shift_eV": 0.533, "share_near_a_fault": 0.74, "k_in_the_plane": [0.125, 0.0]}, "first_empty_level": {"shift_eV": -0.319, "share_near_a_fault": 0.64, "k_in_the_plane": [0.0, 0.0]}}, "agreement_on_the_narrowing": "The methods agree on the sign. They span 0.29, or 43% of their mean size."}, "at_the_fault_r2SCAN": {"energy_for_each_cell_of_the_plane_meV": 1900.5, "area_of_that_cell_ang2": 30.41, "on_the_coarser_mesh_mJ_per_m2": 1001, "expansion_along_the_normal_ang": 0.105, "nearest_inequivalent_atoms": [{"element": "Te", "height_ang": -3.51, "neighbours_ang": "3 Cd at 2.797, 1 Cd at 2.855", "bader_charge_e": -0.62}, {"element": "Te", "height_ang": -3.51, "neighbours_ang": "3 Cd at 2.797, 1 Cd at 2.855", "bader_charge_e": -0.62}, {"element": "Cd", "height_ang": -3.37, "neighbours_ang": "2 Te at 2.797, 1 Te at 2.836, 1 Te at 2.879", "bader_charge_e": 0.61}, {"element": "Te", "height_ang": -1.26, "neighbours_ang": "1 Te at 2.780, 1 Cd at 2.879, 1 Cd at 2.936, 1 Cd at 2.945", "bader_charge_e": -0.32}, {"element": "Cd", "height_ang": -0.94, "neighbours_ang": "1 Cd at 2.636, 1 Te at 2.855, 1 Te at 2.936, 1 Te at 2.945", "bader_charge_e": 0.34}]}, "perfect_crystal_r2SCAN": {"space_group": "F-43m (216)", "unstrained_cell_to_which_the_indices_refer": {"a_ang": 6.558, "b_ang": 6.558, "c_ang": 6.558, "alpha": 90.0, "beta": 90.0, "gamma": 90.0}, "bulk_modulus_at_fixed_shape_and_sites_GPa": 40, "unstrained_gap_eV": 1.17, "stress_xx_yy_zz_GPa_tension_positive": [-0.8, -1.1, -2.0], "atoms": [{"element": "Cd", "neighbours_ang": "2 Te at 2.808, 2 Te at 2.815", "bader_charge_e": 0.61}, {"element": "Te", "neighbours_ang": "2 Cd at 2.808, 2 Cd at 2.815", "bader_charge_e": -0.61}]}, "structure_r2SCAN": {"space_group": "P-1 (2)", "cell_ang": [[4.637, 0.0, 0.0], [0.0, 6.558, 0.0], [-0.02, 0.0, 58.68]], "atoms_ang": ["Cd 2.336 3.749 1.036", "Te 0.018 5.347 1.009", "Cd 0.018 0.484 3.240", "Te 2.336 2.080 3.296", "Cd 2.337 3.749 5.570", "Te 0.018 5.345 5.476", "Cd 0.016 0.495 7.685", "Te 2.335 2.085 7.836", "Cd 2.346 3.836 10.068", "Te 0.025 5.396 9.937", "Cd -0.014 0.098 12.497", "Te 2.310 1.879 12.179", "Te 2.335 3.038 14.706", "Cd 0.023 4.819 14.387", "Te -0.016 -0.479 16.948", "Cd 2.300 1.081 16.817", "Te 2.311 2.832 19.048", "Cd -0.007 4.422 19.200", "Te -0.010 -0.427 21.409", "Cd 2.309 1.168 21.314", "Te 2.309 2.837 23.588", "Cd -0.009 4.433 23.645", "Te -0.009 -0.430 25.875", "Cd 2.309 1.168 25.849", "Te 2.309 2.838 28.113", "Cd -0.009 4.435 28.112", "Te -0.009 -0.430 30.349", "Cd 2.309 1.168 30.376", "Te 2.309 2.837 32.637", "Cd -0.009 4.433 32.579", "Te -0.009 -0.427 34.816", "Cd 2.309 1.169 34.911", "Te 2.309 2.833 37.177", "Cd -0.009 4.422 37.025", "Te -0.009 -0.478 39.277", "Cd 2.309 1.081 39.408", "Te 2.313 3.038 41.519", "Cd -0.005 4.818 41.838", "Cd -0.006 0.099 43.727", "Te 2.313 1.879 44.045", "Cd 2.317 3.836 46.157", "Te -0.002 5.396 46.288", "Cd -0.002 0.495 48.540", "Te 2.316 2.085 48.388", "Cd 2.317 3.749 50.654", "Te -0.002 5.345 50.749", "Cd -0.002 0.484 52.985", "Te 2.316 2.081 52.928", "Cd 2.316 3.749 55.189", "Te -0.002 5.348 55.215", "Cd -0.002 0.482 57.453", "Te 2.316 2.079 57.452"]}, "notes_on_the_results": {"doubts": ["This boundary is only metastable. In the neutral, unstrained crystal its r²SCAN energy exceeds that of two free faces on its plane."]}, "run_times": ["r²SCAN relaxation of the perfect crystal, in the DFT code (2 atoms): 9 s on 8 vCPUs (AMD EPYC).", "a search of a boundary's structures on the learned potential PET-MAD (52 atoms): 56 s on 16 vCPUs (AMD EPYC).", "r²SCAN relaxation of a fault, with single points of it and of the perfect crystal, in the DFT code (52 atoms): 870 s on 16 vCPUs (AMD EPYC).", "r²SCAN relaxation of a fault under its strain or carriers, with single points of it and of the perfect crystal, in the DFT code (52 atoms): 1,379 s on 16 vCPUs (Intel Xeon).", "HSE06 single points on r²SCAN's structures, in the DFT code (52 atoms): 2,239 s on 16 vCPUs (Intel Xeon).", "PBEsol search for the perfect crystal's volume, in the DFT code (2 atoms): 4 s on 8 vCPUs (AMD EPYC).", "PBEsol single points on r²SCAN's structures, in the DFT code (52 atoms): 427 s on 16 vCPUs (Intel Xeon).", "LDA search for the perfect crystal's volume, in the DFT code (2 atoms): 3 s on 8 vCPUs (AMD EPYC).", "LDA single points on r²SCAN's structures, in the DFT code (52 atoms): 988 s on 16 vCPUs (Intel Xeon).", "TASK single points on r²SCAN's structures, in the DFT code (52 atoms): 742 s on 32 vCPUs (Intel Xeon)."]}